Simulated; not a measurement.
{"formula": "Sc4Rh2PtSn", "space_group": "R-3m", "property": "Mössbauer parameters", "of": {"nucleus": "119Sn"}, "method": {"name": "r²SCAN", "program": "dft", "known_error": "In our tests its isomer shifts missed 27 measured ones by 0.12 mm/s on average, and its splittings were typically a quarter off, and too large for tin(II)."}, "notes": ["The parameters are for atoms at rest. Velocities are for the γ ray of 23.87 keV. The splitting has the sign of eQVzz, for the excited level's tabulated quadrupole moment Q of −132 mb (Stone, IAEA, INDC(NDS)-0833, 2021).", "The isomer shift is against CaSnO₃ or SnO₂, from the density at the nucleus by a straight line that is fitted to the measured shifts of 27 sites. How well it ranks similar crystals hasn't been tested.", "Spin–orbit coupling is left out, which can move the gradients at and beside Pt and Sn. In our tests it moved some heavy elements' by next to nothing, and Bi's in Bi₂Se₃ by over half."], "values": {"sites": {"Sn": {"isomer_shift_mm_per_s": 1.86, "quadrupole_splitting_mm_per_s": 0.09, "Vzz_1e21_V_per_m2": -1.14, "asymmetry": 0, "Vzz_axis": "along c (towards a neighbouring Sc)"}}}, "structure": {"cell": {"a": 4.689, "c": 23.078}, "sites": [["Sc", "6c", 0, 0, 0.1183], ["Sc", "6c", 0, 0, 0.3698], ["Rh", "6c", 0, 0, 0.2472], ["Pt", "3a", 0, 0, 0], ["Sn", "3b", 0, 0, 0.5]], "relaxed_in": "r²SCAN", "starting_structure": "a calculated one from the Alexandria database"}, "ground_state": {"method": "r²SCAN", "program": "dft", "energy_above_hull_meV_per_atom": 100, "magnetic_order": "none"}, "notes_on_the_results": {"notes": ["By Löwdin's projections, Sn's valence shell holds 1.41 s and 3.38 p electrons, of which the p orbital along the axis of Vzz holds 1.14 electrons, and the two across it 1.12 each on average. These counts move charge from anions to cations, so they compare only between sites with like neighbours, and to about 0.03 electron. In our tests an imbalance of under 0.2 electron followed the gradient poorly. In a few test crystals an s electron was worth about +3.6 mm/s of shift, and a p electron −0.4."]}, "run_times": {"this_property": ["r²SCAN single point with electric field gradients, 2 runs (8 atoms): 7 s (1,372 k-points) and 23 s (2,916 k-points) on 16 vCPUs.", "r²SCAN single point (8 atoms, 784 k-points): 25 s on 4 vCPUs (Intel Xeon).", "Together these used 9.7 vCPU-minutes."]}}